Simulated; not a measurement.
{"formula": "Ag2ZnSnS4", "space_group": "I-42m", "property": "vacancy", "of": {"defect": "Sn vacancy", "ends_as": "Zn on Sn's site beside a vacancy of Zn", "charge": 0}, "method": {"name": "r²SCAN supercell, relaxed in a fixed cell", "program": "dft", "known_error": "In 25 pure metals the vacancy's energy was 0.3 eV from the measured one on average and up to 1.1 eV off, and five vacancies other than O's in compounds with a gap were 0.2 to 1.1 eV too low; no alloy or metallic compound was checked, and of magnetic compounds only two oxides, whose O vacancies were 0.3 and 0.9 eV too high."}, "notes": ["It is in a supercell of 64 atoms that repeats every 11.0 Å.", "In the compound the chemical potential of Sn is at most its element's, and wherever it is lower, the vacancy costs less by as much.", "Only the neutral defect was calculated, though in a crystal with a gap a charged one may cost less.", "The values leave out spin–orbit coupling.", "The remaining notes are on the crystal's structure and ground state.", "A real form can lie above another if it is made at high pressure or temperature. DFT can also misrank two forms, as r²SCAN puts rutile above anatase, and hcp Co above bcc.", "r²SCAN puts Cu's and Ag's filled d levels too high, so such a compound's gap is typically 0.6 to 1.1 eV too narrow, and can close."], "caution": "Some of these results are doubtful; see the notes after them.", "values": {"formation_energy_with_its_atom_put_in_its_element_eV": 4.18, "the_same_with_no_atom_moved_eV": 5.69, "element_as": "grey Sn (space group Fd-3m)", "change_of_net_moment_muB": null}, "structure": {"cell": {"a": 5.482, "c": 12.202}, "sites": [["Ag", "4d", 0, 0.5, 0.25], ["Zn", "2a", 0, 0, 0], ["Sn", "2b", 0, 0, 0.5], ["S", "8i", 0.2442, 0.2442, 0.1145]], "relaxed_in": "r²SCAN", "starting_structure": "a calculated one from the Materials Project"}, "ground_state": {"method": "r²SCAN", "program": "dft", "energy_above_hull_meV_per_atom": 20, "magnetic_order": "none"}, "notes_on_the_results": {"notes": ["Relaxing moves the nearest atoms: 4 S by 0.09 Å inwards on average. One Zn atom moves into the empty site and leaves its own, so the defect is an antisite beside a vacancy of Zn. The distances that shorten by 0.4 Å or more, to under 3.6 Å, are 1 S–Zn from 6.02 to 2.34 Å, 2 S–Zn from 4.57 to 2.36 Å and 1 Ag–Ag from 3.88 to 3.11 Å.", "It has a moment of 3.39 μB. This cell's electrons don't divide between the spins in whole numbers, as a lone defect's would, so its moment is unsure. The crystal's gap in r²SCAN is 0.67 eV, and the vacancy leaves 4.0 empty states about 0.1 eV above the valence band.", "A learned potential (PET-OMat) gave DFT its first guess. It also pushed the atoms around this vacancy to look for other minima, and the lowest that it reached in that way led DFT to a higher form. Four further starting structures for DFT had a new bond or two between the vacancy's anions. Those gave no clearly lower form. The potential also relaxed nearby atoms of other elements into the empty site. Only its lowest result was a further starting structure for DFT, with one Zn moved in from 3.9 Å away. That led to the lowest form. No run began with a new bond between the anions around the site that the Zn left, which might lower the form with the moved Zn. A form with the site still empty could persist behind a barrier, which wasn't calculated. Such a search can miss a still lower form. Also relaxed: the same site from a pushed guess, 0.43 eV higher (its largest move is S's 0.94 Å and its shortest new contact is S–S at 2.09 Å); the same site from a starting structure with bonded anions, 0.49 eV higher (its largest move is S's 0.93 Å, its shortest new contact is S–S at 2.13 Å and its highest filled level lies about 0.2 eV above the valence band); the same site from its first guess, 0.62 eV higher (its largest move is Ag's 0.51 Å and its shortest new contact is Ag–Ag at 3.04 Å); the same site from a starting structure with bonded anions, 0.75 eV higher; the same site from a starting structure with bonded anions, 1.47 eV higher. Part of that comparison is only on the relaxation's coarser k-points. A hybrid might put the form with bonded anions lowest, since a functional without exact exchange favours holes that are spread out. HSE with 34.5% exact exchange and spin–orbit coupling puts the Te–Te pair of CdTe's Cd vacancy 0.52 eV under the tetrahedral form (Kavanagh et al., arXiv:2103.00984).", "The remaining notes are on the crystal's structure and ground state.", "The crystal lies 20 meV per atom above another structure of this formula, one from Alexandria in space group I-4."]}, "run_times": {"this_property": ["The learned potential PET-OMat, relaxations of a supercell with a vacancy (63 atoms, 1 defect position): 47 s on 16 vCPUs (AMD EPYC).", "r²SCAN relaxation in a fixed cell, 12 runs (63 atoms, 9 k-points): from 35 s (6 steps) to 2.4 min (spin-polarised, 6 steps) on 16 vCPUs, summing to 14 min.", "r²SCAN relaxation in a fixed cell, 2 runs (9 k-points, 6 steps): 1.9 min (64 atoms) and 6.1 min (63 atoms) on 4 vCPUs (Intel Xeon).", "r²SCAN single point, 20 runs (63 atoms): from 33 s (9 k-points, spin-polarised) to 6.2 min (32 k-points, spin-polarised) on 16 vCPUs, summing to 25 min.", "r²SCAN single point, 9 runs: from 8 s (8 atoms, 72 k-points) to 12 min (63 atoms, 9 k-points, spin-polarised) on 4 vCPUs, summing to 45 min.", "Together these used 14 vCPU-hours.", "Its runs, timed or not, include those on the perfect crystal, but not any shared ones behind its element's energy.", "Besides those, the learned potential PET-OMat, relaxations with an atom of another element moved into the empty site: 3 min on 16 vCPUs (Intel Xeon), for 64 vacancies at once."]}}